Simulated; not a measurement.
{"formula": "Hf3Ti2Sn", "space_group": "Cmmm", "property": "plasma frequency and Fermi velocity", "method": {"name": "r²SCAN", "program": "The DFT code and BoltzTraP2 26.3.1", "known_error": "In our tests on 28 metals, its plasma frequencies missed the measured ones by 13% in the median and were mostly too high, most of all in the magnets Fe and FeSn, at 1.7 and 2.6 times the measured."}, "notes": ["BoltzTraP2 interpolated the bands from 2584 irreducible k-points. The sums over the Fermi surface are at 300 K, without spin–orbit coupling. The plasma frequency is Drude's, unscreened. All electrons are taken to have one mean free path λ, which isn't calculated. Correlations that make electrons heavier are left out.", "These are the figures of the magnetic order that is given, and can change much with that order.", "The remaining notes are on the crystal's structure and ground state.", "r²SCAN can give a metal moments that are too large, or that the real one lacks, and can choose the wrong order."], "values": {"plasma_frequency_eV": 1.54, "rms_fermi_velocity_1e5_m_per_s": 1.87, "resistivity_times_mean_free_path_1e-16_ohm_m2": 44.1, "lowest_plasma_frequency_eV": 1.27, "highest_plasma_frequency_eV": 1.66, "resistivity_times_mean_free_path_along_best_axis_1e-16_ohm_m2": 36.9, "resistivity_times_mean_free_path_along_worst_axis_1e-16_ohm_m2": 64.7}, "structure": {"cell": {"a": 4.31, "b": 13.885, "c": 4.11}, "sites": [["Hf", "2a", 0, 0, 0], ["Hf", "4i", 0, 0.3314, 0], ["Ti", "4j", 0, 0.1739, 0.5], ["Sn", "2c", 0.5, 0, 0.5]], "relaxed_in": "r²SCAN", "starting_structure": "a calculated one from the Alexandria database"}, "ground_state": {"method": "r²SCAN", "program": "dft", "energy_above_hull_meV_per_atom": 50, "magnetic_order": "antiferromagnetic"}, "notes_on_the_results": {"notes": ["The plasma frequency is 1.66 eV along a, 1.65 along c and 1.27 along b, with a root mean square of 1.54. On their own k-mesh, these sums have 0.53 states per eV and atom at the Fermi level.", "The resistivity times λ is 36.9 × 10⁻¹⁶ Ω m² along c, 39.3 along a and 64.7 along b, with a harmonic mean of 44.1."]}, "run_times": {"this_property": ["r²SCAN single point with band energies, 13 runs (12 atoms, 384 k-points, spin-polarised): from 37 s (bands at 168 k-points) to 4.1 min (bands at 320 k-points) on 16 vCPUs, summing to 21 min.", "BoltzTraP2, band interpolation and Boltzmann transport, 5 runs (12 atoms): from 4 s (18 bands, 66 irreducible k-points) to 39 s (20 bands, 2,584 irreducible k-points) on 4 vCPUs (Intel Xeon), summing to 65 s.", "Together these used 5.7 vCPU-hours."]}}